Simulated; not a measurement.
{"formula": "K4Ag3Br10", "space_group": "I4/mmm", "property": "orbital make-up of the electronic states", "method": {"name": "r²SCAN+rVV10, with Löwdin's projections of the states", "program": "our DFT code", "known_error": "In our tests on 61 crystals, our DFT code and VASP agreed within 0.05 eV on a centre and 1 point on a share nine times in ten, but another choice of orbitals often changes a share by 10 to 60% of itself, and typically moves a centre by 0.1 eV, or by 0.3 for an early metal's d and 0.7 for a metal's p."}, "notes": ["Our DFT code projects the states on free atoms' orbitals, made orthogonal by Löwdin's method, and our own script averages over energy, so counts and shares are approximate.", "A shell's centre is the mean energy of the middle 80% of its filled states, over all its element's atoms, and its marks are the means around their 10% and 90% points. Its count includes its share of the bonds, so a formally empty shell has one too.", "Energies are from the Fermi level, and states are counted down to −12 eV, or −17 for K 3p and Br 4p. A shell may have gaps between its marks, so its centre is a mean and needn't be a level. Weight in a distant band can pull a mark far out, and the centre too.", "Densities of states are of both spins, and are converged to about 5%, except beside narrow peaks and in dips. Those at the Fermi level are averaged over about 0.1 eV, so beside a steep edge they take in its tail.", "The empty d shell of K isn't projected on, though those of Ca, Sr and Ba are. So the other atoms' figures take in part of that weight, and can read up to about a fifth higher than they would beside one of those three.", "The rest of the states lies in shells that aren't named, such as most elements' outer s, or in no orbital, as between the atoms. Most metals' empty p shells aren't projected on, so their neighbours' counts and shares take in part of that weight.", "These states are calculated without spin–orbit coupling, which would split Br 4p."], "caution": "The crystal's structure or ground state is in some doubt; see the notes after the results.", "values": {"filled_shells": {"K 3p": {"electrons_per_atom": 6.0, "centre_eV": -12.95, "lower_mark_eV": -13.1, "upper_mark_eV": -12.8}, "Ag 4d": {"electrons_per_atom": 9.6, "centre_eV": -3.86, "lower_mark_eV": -5.0, "upper_mark_eV": -1.8}, "Br 4p": {"electrons_per_atom": 5.5, "centre_eV": -2.03, "lower_mark_eV": -4.5, "upper_mark_eV": -0.9}}, "states_at_the_fermi_level_per_eV_per_atom": 0.29, "mean_states_per_eV_per_atom_in_ranges_from_the_fermi_level": {"−1.5 to 0 eV": 0.93, "−0.3 to 0 eV": 0.29, "0 to 0.3 eV": 0.25, "0 to 1.5 eV": 0.12}, "shares_at_the_fermi_level_percent": {"Br 4p": 70, "Ag 4d": 27, "the rest": 3}, "states_at_the_fermi_level_per_eV_per_atom_of_its_element": {"Ag 4d": 0.43, "Br 4p": 0.34}}, "structure": {"cell": {"a": 5.301, "c": 37.208}, "sites": [["K", "4e", 0, 0, 0.3013], ["K", "4e", 0, 0, 0.4314], ["Ag", "2a", 0, 0, 0], ["Ag", "4e", 0, 0, 0.1431], ["Br", "4c", 0, 0.5, 0], ["Br", "4e", 0, 0, 0.071], ["Br", "4e", 0, 0, 0.2148], ["Br", "8g", 0, 0.5, 0.1391]], "relaxed_in": "r²SCAN+rVV10", "starting_structure": "a calculated one from the Alexandria database"}, "ground_state": {"method": "r²SCAN+rVV10", "program": "our DFT code", "energy_above_hull_meV_per_atom": 22, "magnetic_order": "none"}, "notes_on_the_results": {"notes": ["Within 1.5 eV of the Fermi level the density of states, per eV and atom and averaged over about 0.1 eV, is highest (1.84) at −1.35 eV. It stays above half of that from −2.33 to −0.78 eV, which reaches beyond those 1.5 eV. Within 1.5 eV of the Fermi level it is lowest (0.000) at the upper end of that range.", "The remaining notes are on the crystal's structure and ground state.", "By the formula's charges, there are holes on its Ag or its anions, which r²SCAN+rVV10 may spread too far. So the real crystal may have moments or a gap, as most other salts with such holes do in our calculations."]}, "run_times": {"this_property": ["Our DFT code, r²SCAN+rVV10 single point with density of states (17 atoms, 7×7×7 k-mesh, 13×13×13 k-mesh for the density of states): 98 s on 16 vCPUs (Intel Xeon)."]}}